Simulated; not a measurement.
{"formula": "Ba2PtAg2", "space_group": "C2/m", "property": "Bader charges", "method": {"name": "r²SCAN, with Bader's analysis of the density", "program": "our DFT code", "known_error": "In our tests on over 100 crystals, our DFT code's and VASP's mean charges of an element differed by 0.01 e in the median, and by about 0.3 e at most, in perchlorates, where our DFT code's match a calculation with all the electrons."}, "notes": ["Sites are numbered by element in the order of the structure's list, and are given only where an element's atoms differ by 0.05 e or more.", "A Bader charge is not an oxidation state: in a salt it's usually smaller, and in an alloy it also counts how the atoms share the space.", "Our own script averages the atoms' charges, and gives any maximum of the density on a bond between two like atoms of a non-metal or metalloid to those atoms.", "Electrons between the atoms, as in an electride, count as an atom's unless the density has a maximum there.", "The values leave out spin–orbit coupling."], "structure": {"cell": {"a": 12.037, "b": 4.581, "c": 12.631, "beta": 117.69}, "sites": [["Ba", "4i", 0.0857, 0, 0.3801], ["Ba", "4i", 0.299, 0, 0.8656], ["Pt", "4i", 0.4275, 0, 0.1893], ["Ag", "4i", 0.0392, 0, 0.9145], ["Ag", "4i", 0.3801, 0, 0.384]], "relaxed_in": "r²SCAN", "starting_structure": "a calculated one from the Alexandria database"}, "values": {"mean_charges_e": {"Ba": 1.25, "Pt": -1.23, "Ag": -0.64}, "charges_of_unlike_sites_e": {"Ba1": 1.2, "Ba2": 1.3, "Ag1": -0.44, "Ag2": -0.83}, "mean_basin_volumes_Å3": {"Ba": 29.6, "Pt": 32.5, "Ag": 31.3}}, "ground_state": {"method": "r²SCAN", "program": "our DFT code", "energy_above_hull_meV_per_atom": 62, "magnetic_order": "none"}, "run_times": {"this_property": ["Our DFT code, r²SCAN single point with Bader charges (10 atoms, 384 k-points): 27 s on 16 vCPUs (AMD EPYC)."]}}